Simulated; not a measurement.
{"formula": "K4AuBr3", "space_group": "Cmmm", "property": "band gap under pressure", "method": {"name": "r²SCAN+rVV10, from cells of slightly less and more volume with the shape and atoms relaxed, at 0 K", "program": "dft", "known_error": "In our tests of r²SCAN on nine mostly stiff crystals without moments, the gap's dE/d ln V was on average 1.0 eV from the measured one and its dE/dP 7 meV per GPa, though a soft crystal's error per GPa can be many times that."}, "notes": ["The slopes leave out spin–orbit coupling, which can change them.", "The remaining notes are on the crystal's structure and ground state.", "In our tests on compounds of Rh, Ir, Pd, Pt or Au with oxygen or a halogen, the gap in r²SCAN+rVV10 was typically 30 to 50% narrower than HSE06's, which may itself be too wide.", "With spin–orbit coupling a gap in r²SCAN+rVV10 is usually too narrow, so it needn't be nearer the real one than the gap without."], "caution": "Some of these results are doubtful; see the notes after them.", "structure": {"cell": {"a": 9.296, "b": 13.107, "c": 4.617}, "sites": [["K", "4g", 0.2471, 0, 0], ["K", "4j", 0, 0.2488, 0.5], ["Au", "2c", 0.5, 0, 0.5], ["Br", "2d", 0, 0, 0.5], ["Br", "4e", 0.25, 0.25, 0]], "relaxed_in": "r²SCAN+rVV10", "starting_structure": "a calculated one from the Alexandria database"}, "values": {"gap_slope_with_pressure_meV_per_GPa": 4.5, "gap_slope_with_log_volume_eV": -0.08, "least_direct_gap_slope_with_log_volume_eV": -0.08, "hydrostatic_bulk_modulus_GPa": 16.9}, "ground_state": {"method": "r²SCAN+rVV10", "program": "dft", "energy_above_hull_meV_per_atom": 37, "band_gap_eV": 3.52, "band_gap_with_spin_orbit_eV": 3.42, "magnetic_order": "none"}, "notes_on_the_results": {"notes": ["With 2% less and more volume (steps of 0.02 in ln V), and the shape and atoms relaxed, the pressure changes by +0.35 and −0.32 GPa, which is a bulk modulus of 16.9 GPa. Each 1% of volume changes a by 0.31%, b by 0.34% and c by 0.35%.", "The r²SCAN+rVV10 gap changes by +1 meV when squeezed and by −2 meV when stretched, so dE/d ln V is −0.08 eV and dE/dP is 4.5 meV per GPa.", "The gap stays direct, so the least direct gap has nearly the same slope.", "A slope of under 1 eV in the volume is within the method's error, so even its sign is unsure."]}, "run_times": {"this_property": ["r²SCAN+rVV10 relaxation in a fixed cell, 6 runs (8 atoms, 128 k-points): from 4 s to 9 s (both of those: 1 step) on 16 vCPUs, summing to 36 s.", "r²SCAN+rVV10 single point with band energies, 3 runs (8 atoms, 32 k-points): from 5 s (bands at 31 k-points) to 12 s (bands at 42 k-points) on 4 vCPUs (AMD EPYC), summing to 27 s.", "Together these used 11 vCPU-minutes."]}}